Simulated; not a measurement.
{"formula": "Ti2TaIr", "space_group": "P4_2/mmc", "property": "magnetic moments under pressure", "method": {"name": "r²SCAN, from cells of slightly less and more volume with the shape and atoms relaxed, at 0 K", "program": "dft", "known_error": "In our tests of r²SCAN on three strongly magnetic metals, the net moment's fall with pressure was within 12% of the measured one in two of them, but three times too small in YFe₂, and in 29 crystals whose d ln m/d ln V was 1 or more, another meta-GGA found no magnetic order in half, and typically differed by a factor of two in the rest."}, "notes": ["The values leave out spin–orbit coupling."], "caution": "The crystal's structure or ground state is in some doubt; see the notes after the results.", "values": {"log_moment_slope_with_log_volume": 1.86, "hydrostatic_bulk_modulus_GPa": 204}, "structure": {"cell": {"a": 5.032, "c": 5.088}, "sites": [["Ti", "4j", 0.2505, 0, 0], ["Ta", "2f", 0.5, 0.5, 0.25], ["Ir", "2c", 0, 0.5, 0]], "relaxed_in": "r²SCAN", "starting_structure": "a calculated one from the Open Quantum Materials Database"}, "ground_state": {"method": "r²SCAN", "program": "dft", "energy_above_hull_meV_per_atom": 0, "magnetic_order": "antiferromagnetic", "kind_of_order_is_decided_in_this_method": false}, "notes_on_the_results": {"notes": ["With 2% less and more volume (steps of 0.02 in ln V), and the shape and atoms relaxed, in the same magnetic order, the pressure changes by +4.25 and −3.91 GPa, which is a bulk modulus of 204 GPa. Each 1% of volume changes a by 0.36% and c by 0.29%.", "The integral of the spin density's size, which is 0.23 μB per atom, changes by −3.81% when squeezed and by +3.63% when stretched, so d ln m/d ln V is 1.86.", "The remaining notes are on the crystal's structure and ground state.", "The magnetic order is undecided, since the lowest states are too close to rank with confidence. DFT often gives a metal weak moments that the real one lacks, so this one's may not be real."]}, "run_times": {"this_property": ["r²SCAN relaxation in a fixed cell, 5 runs (8 atoms, 686 k-points, spin-polarised): from 9 s (1 step) to 31 s (3 steps) on 16 vCPUs (AMD EPYC), summing to 1.8 min."]}}